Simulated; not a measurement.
{"formula": "Y3Al5O12", "space_group": "Ia-3d", "property": "a dopant's or impurity's charge states, levels and formation energy", "of": {"defect": "Li on Al's site", "site": ["Al", "24d", 0.375, 0, 0.25]}, "series": ["Guests on Al's site in Y3Al5O12 (Ia-3d)", "Li on Al's site in different crystals"], "results": {"r²SCAN": {"method": {"name": "r²SCAN supercell at one k-point, searched from several starting structures in PBEsol, corrected for its size, and set against HSE06's band edges, with the energies of the states that are stable or nearly so from a larger supercell of 160 atoms", "program": "VASP 6.6.1 for the supercells and the alignment of the band edges, and our DFT code for the host's permittivities, gap in HSE06 and competing phases, with our own scripts for the search, the relaxations and the size correction", "known_error": "As it's run here, against 16 measured levels of s and p elements on a site (12 in Si or Ge), this method was 0.09 eV off on average, or 7% of the gap (34% at worst), where guessing mid-gap is 31% off. That passed our mark. It gave no value for 2 more. The tests of the method as it's run here weren't blind: the calculation, and our rules for which values count, were refined after results on those cases had been seen, though nothing was fitted to them. Localised holes have come out as much as 0.8 eV too deep, which for Zn in Ga₂O₃ was 108% of the measured depth. Formation energies were checked only for 8 interstitial 3d metals in Si, and were 0.43 eV (16%) from measured ones on average, and mostly too low.", "formation_energies": "They are VASP's, all lowered by 0.05 eV, which is our DFT code's difference from it on single points at a charge of −2, each with its own elements. That is because VASP's PAW files here are lighter."}, "values": {"host_band_gap_in_HSE06_eV": 6.25, "stable_charges": null, "transition_levels": [{"charges": "0/-1", "above_valence_band_eV": null, "below_conduction_band_eV": null}, {"charges": "-1/-2", "rests_on": "the carrier's orbital in the distorted cell without it, which avoids self-interaction", "above_valence_band_eV": 2.15, "below_conduction_band_eV": 4.11, "kind": "hole localised at the defect"}], "formation_energy_with_fermi_level_at_valence_band_top_eV": {"0": null, "-1": 4.85, "-2": 7.0}, "formation_energy_with_fermi_level_in_mid_gap_eV": 0.75, "growth_for_these_energies": {"favours_the_defect": "most", "chemical_potentials_from_elements_at_0_K_eV": {"Li": -2.83, "Al": -6.85}, "in_equilibrium_with": ["O₂ gas at 1000 K and 1 bar", "solid LiAlO₂ from the Materials Project", "solid YAlO₃ from the Materials Project"]}, "unpaired_electrons": {"-1": 1, "-2": 0}, "capture_of_a_carrier": {"charge_before": -1, "captures": "electron", "zero_phonon_line_eV": 4.11, "relaxation_energy_eV": 1.31, "mean_phonon_energy_meV": 62, "huang_rhys_factor": 21.1, "classical_barrier_to_nonradiative_capture_eV": 1.5, "emission_peak_if_radiative_eV": 2.8, "emission_width_at_300_K_eV": 0.73}}, "bader_charges": {"method": "Bader's partition of r²SCAN's density in our DFT code, on VASP's structures and spins, in units of e. They are usually much smaller than formal charges.", "by_the_cell's_charge": {"+2": {"guest": 0.88, "atom_that_it_replaces": 2.57, "nearest_neighbours": [{"element": "O", "count": 4, "mean_charge": -1.12, "in_the_perfect_crystal": -1.64}]}, "+1": {"guest": 0.88, "atom_that_it_replaces": 2.57, "nearest_neighbours": [{"element": "O", "count": 4, "mean_charge": -1.02, "in_the_perfect_crystal": -1.64}]}, "−2": {"guest": 0.88, "atom_that_it_replaces": 2.57, "nearest_neighbours": [{"element": "O", "count": 4, "mean_charge": -1.55, "in_the_perfect_crystal": -1.64}]}}}, "second_code": {"method": "Our DFT code repeated the stable states in r²SCAN as single points on VASP's structures and spins, with its own PAW files and its own energies of the elements. It then searched each for a lower electronic state, with the spin free and the atoms held. The structures, the band edges, any change in a larger supercell and any hydrogen-like estimate are taken from the first calculation, so those aren't checked. For a localised carrier only the closed shell at its structure was repeated, since its energy is taken from that.", "levels_above_valence_band": {"(−1/−2)": {"VASP_eV": 2.15, "dft_eV": 2.13, "difference_as_percent_of_the_gap": -0.3}}, "formation_energy_from_the_elements_in_mid_gap": {"VASP_eV": 4.82, "dft_eV": 4.77, "difference_as_percent": -1.1}, "search_by_charge": {"+2": "It found no state more than 0.05 eV lower.", "+1": "It found no state more than 0.05 eV lower.", "−2": "It found no state more than 0.05 eV lower."}}}, "HSE06": {"method": {"name": "HSE06 supercell at one k-point, with the atoms relaxed from where r²SCAN left them after a search in PBEsol, and also from where the other hybrid did, and corrected for its size, with r²SCAN's changes of energy in a larger supercell of 160 atoms", "program": "Our DFT code, after the semilocal runs in VASP 6.6.1, with our own scripts for the search, the relaxations and the size correction", "known_error": "As it's run here, against 18 measured levels of s and p elements on a site (13 in Si or Ge), this method was 0.08 eV off on average, or 9% of the gap (36% at worst), and mostly too high, where guessing mid-gap is 32% off. That passed our mark. The tests of the method as it's run here weren't blind: the calculation, and our rules for which values count, were refined after results on those cases had been seen, though nothing was fitted to them. It usually binds a localised hole less deeply than the study in r²SCAN does."}, "values": {"host_band_gap_eV": 6.28, "stable_charges": [3, 1, -2], "further_charges_may_be_stable": true, "transition_levels": [{"charges": "+3/+1", "above_valence_band_eV": 0.66, "below_conduction_band_eV": 5.63}, {"charges": "+1/-2", "above_valence_band_eV": 1.62, "below_conduction_band_eV": 4.66}]}}, "DD-RSH-CAM": {"method": {"name": "DD-RSH-CAM supercell at one k-point, with the atoms relaxed from where r²SCAN left them after a search in PBEsol, and also from where the other hybrid did, and corrected for its size, with r²SCAN's changes of energy in a larger supercell of 160 atoms", "program": "Our DFT code, after the semilocal runs in VASP 6.6.1, with our own scripts for the search, the relaxations and the size correction", "known_error": "As it's run here, against 16 measured levels of s and p elements on a site (13 in Si or Ge), this method was 0.10 eV off on average, or 10% of the gap (42% at worst), and mostly too high, where guessing mid-gap is 31% off. That passed our mark. It gave no value for 2 more. The tests of the method as it's run here weren't blind: the calculation, and our rules for which values count, were refined after results on those cases had been seen, though nothing was fitted to them. Localised holes have come out over 1 eV too deep, which for Li in MgO is over 150% of the measured depth."}, "values": {"host_band_gap_eV": 8.08, "stable_charges": [3, 2, 1, -1, -2], "further_charges_may_be_stable": true, "transition_levels": [{"charges": "+3/+2", "above_valence_band_eV": 1.82, "below_conduction_band_eV": 6.26}, {"charges": "+2/+1", "above_valence_band_eV": 1.92, "below_conduction_band_eV": 6.16}, {"charges": "+1/-1", "above_valence_band_eV": 2.82, "below_conduction_band_eV": 5.26}, {"charges": "-1/-2", "above_valence_band_eV": 3.01, "below_conduction_band_eV": 5.07}], "capture_of_a_carrier": {"charge_before": -1, "captures": "electron", "zero_phonon_line_eV": 5.07, "relaxation_energy_eV": 1.55, "mean_phonon_energy_meV": 63, "huang_rhys_factor": 24.8, "classical_barrier_to_nonradiative_capture_eV": 2.0, "emission_peak_if_radiative_eV": 3.52, "emission_width_at_300_K_eV": 0.8}}}}, "formation_energy_from_the_elements_in_mid_gap": {"about": "The guest comes from its element at 0 K, and any atom that it replaces returns to its own, so no compound limits their chemical potentials. The Fermi level is in the middle of HSE06's gap, and each method has its own lowest charge there. The elements have r²SCAN's structures and magnetic orders in each method, but for weak moments and moves worth under 0.05 eV, and any change that r²SCAN found in a larger supercell is added in each. Unless it's noted otherwise, the r²SCAN and rev-vdW-DF2 values are VASP's, shifted by our DFT code's difference from it on single points in r²SCAN. The HSE06 value comes from the same code and supercells as its levels, with no dispersion forces. The rev-vdW-DF2 value comes from single points in VASP on r²SCAN's structures and spins, at each charge within 0.5 eV of the lowest in r²SCAN. HSE06's and rev-vdW-DF2's formation energies haven't been checked against measurements.", "r²SCAN": {"program": "VASP, shifted towards our DFT code", "charge": -2, "energy_eV": 4.77}, "HSE06": {"program": "our DFT code", "charge": -2, "energy_eV": 4.62, "by_charge_with_fermi_level_at_valence_band_top_eV": {"+3": 4.72, "+1": 6.04, "−2": 10.9}}, "rev-vdW-DF2": {"program": "VASP, shifted towards our DFT code", "charge": -2, "energy_eV": 4.43}, "agreement": {"on_the_sign": "they agree", "spread_eV": 0.34, "spread_as_percent_of_the_mean_size": 7}}, "explaining_quantities": {"about": "These are for the first supercell, and the charges that came out stable, except those whose energy is only an estimate. Each functional relaxes from the last one's structure, and stops once it's predicted to gain under 8 meV more (16 in r²SCAN, after its first step), so distances may be a few hundredths of an Å off its own minimum, or still the last one's. One k-point can split bonds that should be equal, by as much as 6% for a soft centre in a narrow gap, and so a splitting of that size doesn't show a real distortion. A guest's move off its site may be false too. Orbitals are Kohn–Sham ones at the supercell's one k-point, which misses the band edges, and count from that functional's own valence-band top with no correction for the cell's charge, so they aren't transition levels. The nearest atoms needn't all be bonded.", "host_band_edges_on_r²SCAN's_structure_with_the_mean_potentials_aligned": {"r²SCAN": {"valence_band_top_eV": 0.0, "conduction_band_bottom_eV": 5.12}, "HSE06": {"valence_band_top_eV": -0.83, "conduction_band_bottom_eV": 5.42}}, "host_static_permittivity_in_r²SCAN_principal_values": [11.2, 11.2, 11.2], "r²SCAN": {"moments_and_shares": "within VASP's atomic spheres", "nearest_atoms_of_the_replaced_atom_Å": {"O": [1.77, 1.77, 1.77, 1.77]}, "by_charge": {"+2": {"is_settled": false, "nearest_atoms_Å": {"O": [1.75, 1.81, 1.96, 1.97]}, "guest_off_its_site_Å": 1.27, "largest_move_of_a_host_atom_Å": 1.48, "the_cell's_moment_μB": 2, "moment_on_the_guest_μB": -0.01, "highest_filled_orbital": {"eV": 0.13, "percent_on_the_guest": 1}, "lowest_empty_orbital": {"eV": 0.88, "percent_on_the_guest": 0}}, "+1": {"is_settled": false, "nearest_atoms_Å": {"O": [1.76, 1.76, 1.92, 2.0]}, "guest_off_its_site_Å": 0.73, "largest_move_of_a_host_atom_Å": 1.2, "the_cell's_moment_μB": 1, "moment_on_the_guest_μB": 0.0, "highest_filled_orbital": {"eV": 0.25, "percent_on_the_guest": 2}, "lowest_empty_orbital": {"eV": 1.3, "percent_on_the_guest": 0}}, "-1": {"is_settled": false, "nearest_atoms_Å": {"O": [1.85, 1.89, 1.89, 2.07]}, "guest_off_its_site_Å": 0.18, "largest_move_of_a_host_atom_Å": 0.19, "percent_of_the_trapped_carrier_on_the_guest": 2}, "-2": {"is_settled": false, "no_atom_moved_in_this_functional": true, "nearest_atoms_Å": {"O": [1.91, 1.91, 1.92, 1.92]}, "guest_off_its_site_Å": 0.01, "largest_move_of_a_host_atom_Å": 0.16, "the_cell's_moment_μB": 0, "highest_filled_orbital": {"eV": 0.49, "percent_on_the_guest": 1}, "lowest_empty_orbital": {"eV": 5.5, "percent_on_the_guest": 0}}}}, "HSE06": {"moments_and_shares": "Hirshfeld's and Voronoi's, in our DFT code", "nearest_atoms_of_the_replaced_atom_Å": {"O": [1.77, 1.77, 1.77, 1.77]}, "by_charge": {"+3": {"nearest_atoms_Å": {"O": [1.77, 1.82, 1.85, 2.12]}, "largest_move_of_a_host_atom_Å": 1.65, "the_cell's_moment_μB": 1, "moment_on_the_guest_μB": 0.01, "highest_filled_orbital": {"eV": 0.47, "percent_on_the_guest": 1}, "lowest_empty_orbital": {"eV": 2.1, "percent_on_the_guest": 2}}, "+1": {"nearest_atoms_Å": {"O": [1.75, 1.76, 1.91, 2.02]}, "guest_off_its_site_Å": 0.74, "largest_move_of_a_host_atom_Å": 1.24, "the_cell's_moment_μB": 1, "moment_on_the_guest_μB": 0.01, "highest_filled_orbital": {"eV": 0.26, "percent_on_the_guest": 2}, "lowest_empty_orbital": {"eV": 3.16, "percent_on_the_guest": 0}}, "-2": {"nearest_atoms_Å": {"O": [1.92, 1.92, 1.93, 1.93]}, "guest_off_its_site_Å": 0.01, "largest_move_of_a_host_atom_Å": 0.17, "the_cell's_moment_μB": 0, "highest_filled_orbital": {"eV": 0.39, "percent_on_the_guest": 1}, "lowest_empty_orbital": {"eV": 6.68, "percent_on_the_guest": 0}}}}, "DD-RSH-CAM": {"moments_and_shares": "Hirshfeld's and Voronoi's, in our DFT code", "nearest_atoms_of_the_replaced_atom_Å": {"O": [1.76, 1.76, 1.76, 1.76]}, "by_charge": {"+4": {"is_settled": false, "nearest_atoms_Å": {"O": [1.79, 1.82, 1.83, 1.91]}, "guest_off_its_site_Å": 1.75, "largest_move_of_a_host_atom_Å": 1.69, "the_cell's_moment_μB": 0, "highest_filled_orbital": {"eV": -0.11, "percent_on_the_guest": 0}, "lowest_empty_orbital": {"eV": 7.48, "percent_on_the_guest": 1}}, "+3": {"nearest_atoms_Å": {"O": [1.77, 1.82, 1.84, 2.13]}, "guest_off_its_site_Å": 1.48, "largest_move_of_a_host_atom_Å": 1.67, "the_cell's_moment_μB": 1, "moment_on_the_guest_μB": 0.01, "highest_filled_orbital": {"eV": 0.39, "percent_on_the_guest": 1}, "lowest_empty_orbital": {"eV": 4.79, "percent_on_the_guest": 2}}, "+2": {"nearest_atoms_Å": {"O": [1.74, 1.87, 1.98, 2.03]}, "guest_off_its_site_Å": 1.23, "largest_move_of_a_host_atom_Å": 1.51, "the_cell's_moment_μB": 2, "moment_on_the_guest_μB": 0.01, "highest_filled_orbital": {"eV": 0.38, "percent_on_the_guest": 1}, "lowest_empty_orbital": {"eV": 4.8, "percent_on_the_guest": 3}}, "+1": {"nearest_atoms_Å": {"O": [1.75, 1.76, 1.89, 2.05]}, "guest_off_its_site_Å": 0.75, "largest_move_of_a_host_atom_Å": 1.31, "the_cell's_moment_μB": 1, "moment_on_the_guest_μB": 0.0, "highest_filled_orbital": {"eV": 0.25, "percent_on_the_guest": 2}, "lowest_empty_orbital": {"eV": 5.7, "percent_on_the_guest": 1}}, "-1": {"nearest_atoms_Å": {"O": [1.85, 1.89, 2.13]}, "guest_off_its_site_Å": 0.23, "largest_move_of_a_host_atom_Å": 0.21, "the_cell's_moment_μB": 1, "moment_on_the_guest_μB": 0.01, "highest_filled_orbital": {"eV": 0.32, "percent_on_the_guest": 1}, "lowest_empty_orbital": {"eV": 4.81, "percent_on_the_guest": 4}}, "-2": {"nearest_atoms_Å": {"O": [1.94, 1.94, 1.95, 1.95]}, "guest_off_its_site_Å": 0.0, "largest_move_of_a_host_atom_Å": 0.2, "the_cell's_moment_μB": 0, "highest_filled_orbital": {"eV": 0.46, "percent_on_the_guest": 2}, "lowest_empty_orbital": {"eV": 8.51, "percent_on_the_guest": 0}}}}}, "structure": {"host": {"relaxed_in": "r²SCAN", "relaxed_by": "our DFT code", "cell": {"a": 12.01}, "sites": [["Y", "24c", 0.125, 0, 0.25], ["Al", "16a", 0, 0, 0], ["Al", "24d", 0.375, 0, 0.25], ["O", "96h", 0.0307, 0.0504, 0.649]], "starting_structure": "a measured one from the Crystallography Open Database"}, "defect_in_r²SCAN": {"supercell_vectors_Å": [[6.005, 6.005, -6.005], [6.005, 6.005, 6.005], [6.005, -6.005, -6.005]], "the_16_nearest_atoms_from_the_guest_by_charge_Å": {"+2, not settled": [["O", -1.65, -0.52, -0.23], ["O", 0.97, 1.48, 0.36], ["O", -0.38, 1.01, -1.63], ["O", 0.55, -0.98, 1.62], ["O", 0.62, 0.28, -2.18], ["Al", 1.21, 0.79, 2.12], ["Al", 1.19, -2.25, 0.54], ["O", 2.33, -1.56, -0.64], ["O", -0.05, -2.83, -0.57], ["O", -0.62, 1.13, 2.64], ["Y", -1.92, -0.74, 2.13], ["Y", 2.69, 0.86, -0.94], ["Al", -1.88, -2.24, -0.95], ["O", 2.97, 0.39, 1.51], ["O", -1.2, -1.83, -2.71], ["Y", -3.35, 0.73, -0.89]], "+1, not settled": [["O", -1.46, -0.96, 0.13], ["O", 1.22, 1.07, 0.7], ["O", -0.5, 0.77, -1.69], ["O", 0.66, 0.08, -1.89], ["O", 0.76, -1.41, 1.98], ["Al", 1.42, 0.37, 2.4], ["Y", 2.86, 0.43, -0.57], ["O", -0.41, 0.72, 2.96], ["Al", 1.37, -2.62, 0.86], ["Y", -1.67, -1.18, 2.37], ["Y", -3.11, 0.27, -0.57], ["Al", -1.66, -2.65, -0.59], ["O", 2.51, -1.96, -0.34], ["O", 0.15, -3.27, -0.25], ["O", -1.08, 2.98, 1.12], ["Al", -1.64, 1.84, 2.36]], "-1, not settled": [["O", 1.33, -0.61, -1.13], ["O", -1.19, -1.19, 0.85], ["O", -1.18, 1.37, -0.55], ["O", 1.26, 0.72, 1.48], ["Y", -2.85, 0.09, 0.16], ["Y", 3.02, 0.04, 0.07], ["O", -0.86, -2.55, -1.63], ["Al", 1.57, 0.06, -2.84], ["Al", -1.47, -2.9, 0.17], ["O", 0.97, 1.86, -2.49], ["Al", -1.46, 3.07, 0.12], ["O", -0.81, 2.69, 1.93], ["O", 0.97, -1.7, 2.81], ["O", -0.23, -0.29, -3.46], ["Al", -1.45, -1.41, -2.85], ["Y", -1.43, 1.59, -2.78]], "-2, not settled": [["O", -1.25, 1.26, -0.7], ["O", 1.24, 0.69, 1.28], ["O", 1.24, -0.71, -1.28], ["O", -1.25, -1.29, 0.7], ["Y", 2.9, -0.01, 0.0], ["Y", -2.9, -0.01, 0.0], ["O", -0.92, 2.63, 1.78], ["O", 0.92, 1.77, -2.64], ["O", 0.92, -1.79, 2.64], ["O", -0.92, -2.65, -1.78], ["Al", -1.52, 2.97, -0.03], ["Al", 1.52, 0.01, 2.98], ["Al", 1.52, -0.04, -2.98], ["Al", -1.52, -2.99, 0.02], ["Y", 1.47, 2.91, 1.49], ["Y", -1.48, 1.48, -2.91]]}}}, "notes": {"on all the methods": ["Charges from +4 to −2 were calculated, in a supercell of 80 atoms whose images lie 10.4 Å apart. There, at one mean-value k-point, away from Γ, VASP relaxed 124 defect structures with PBEsol, and then, with r²SCAN, the best at each charge that the defect held. A relaxation stops, often at its first step in the second functional, once it is predicted to gain under 4 meV more in the first or 8 meV in the second (16 after its first step), and that gain is counted. One that runs out of steps may have up to 50 meV left. The size correction (after Kumagai and Oba) uses a static permittivity of 11.2. Of the structures in PBEsol, 44 began from random distortions on the reported site, at charges of +3, +2, +1, −1 and −2, and eight of these came to no usable end. Where PBEsol left other forms near the best there, the lowest few were relaxed in r²SCAN too. Last, ten in PBEsol began from the best structure of a nearby charge. That stage found no clearly lower state that is counted. Each of two sites of Al had its own search through the charges. The numbers here are for the site Al2, on which the defect costs least in PBEsol at a charge of −2.", "The levels on the other site are only for information, and are from r²SCAN's energies in the first supercell, counted from HSE06's valence-band top. On Al1 it costs 0.39 eV more in mid-gap, and has (+2/0) at 0.59 eV; (0/−1) unsettled at 0.93 eV; (−1/−2) at 1.96 eV.", "Only the nearest neighbours are listed, so longer bonds may be left out.", "An element's sites are numbered in the order in which the structure lists them.", "Every value leaves out spin–orbit coupling, which in r²SCAN hardly changes the host's gap.", "The host was relaxed with its symmetry kept. On a coarser k-mesh that both codes took, VASP's gap with the supercell's PAW files differs from our DFT code's in HSE06 by +0.012 eV (+0.2%).", "DD-RSH-CAM's share of exact exchange comes from the electronic permittivity in r²SCAN, and wasn't made self-consistent. Fitted to the screening in the random-phase approximation on r²SCAN's bands, its inverse range is 1.45 Å⁻¹.", "The search can still miss a lower structure. In 91 settled defects of a random sample, twelve further random starting structures at each charge that they held lowered the least energy at some Fermi level by over 0.1 eV in 11, in r²SCAN's first supercell. The median of those falls was 0.4 eV (17% of the gap), and the largest 1.9 eV. Counting unstable charges too, 27 of 424 states fell by over 0.1 eV. This record's values include no such further random structures.", "To scale any error here, 0.1 eV is 1.6% of this crystal's gap in HSE06. The tests and other runs of ours that the methods' notes cite mostly used earlier builds of the programs."], "on r²SCAN": ["Aligned by the mean electrostatic potential, HSE06's valence-band top lies 0.83 eV below r²SCAN's, and its conduction-band bottom 0.31 eV above r²SCAN's, whose gap is 5.12 eV with the supercell's settings. Unless it is said below, a deep level stays put while those edges move, so its depth changes by that edge's shift.", "With r²SCAN, VASP also relaxed the states that are stable or nearly so in a larger supercell, of 160 atoms whose images lie 12.0 Å apart, and corrected them likewise. That changed their energies by +0.03 eV at +2, +0.01 eV at +1, −0.02 eV at −1 with the hole trapped and −0.02 eV at −2. The results include those changes, while the structures and the relaxation that follows a capture are the first cell's. Any other charge takes the change of the nearest one that was repeated without a trapped carrier. Counting from the valence-band top, the first cell alone gave (+2/+1) at 0.90 eV; (+1/−1) unsettled at 1.27 eV; (−1/−2) at 2.15 eV. Not all of that is settled.", "The level (0/−1) isn't given: a further hole may well be held like the one before it, but this method can't show how deeply. At the level (−1/−2) the hole is localised on a single O (one with 1 Al, 1 Li and 2 Y neighbours). Its energy is taken from the orbital that it empties, in the distorted cell with that orbital filled, since r²SCAN would spread it out, and moves with the valence-band top from r²SCAN to HSE06.", "At a charge of −2, it has 4 O at 1.91 Å, where Al had 4 O at 1.77 Å. At a charge of +1, with one unpaired electron and 85% of the atoms' spin on two O, it has 4 O at 1.76 to 2.00 Å, where Al had 4 O at 1.77 Å, and lies 0.7 Å off the site, and one O atom has moved 1.2 Å off its site, and two O have formed a bond of 1.37 Å. At a charge of +2, with two unpaired electrons and 56% of the atoms' spin on two O, it has 4 O at 1.75 to 1.97 Å, where Al had 4 O at 1.77 Å (of which 1 O is now 2.29 Å away), and lies 1.3 Å off the site, and one O atom has moved 1.5 Å towards the defect's site, and two O have formed a bond of 1.36 Å. At a charge of −1 the defect has the localised hole. 74% of its orbital is on one O, with 6% on another O nearby. The first O's bond to Al, of 1.85 Å, lengthens by 0.04 Å, its bond to Li, of 1.91 Å, lengthens by 0.16 Å, and its 2 bonds to Y, of 2.20 to 2.24 Å, lengthen by between 0.15 and 0.21 Å.", "At a charge of −1 the defect can capture an electron from the conduction-band bottom, which frees 4.11 eV. The atoms then move, by 2.2 amu^½ Å in mass-weighted distance, and give 1.31 eV to phonons, so the emission peaks at 2.80 eV. Of that relaxation, 0.41 eV is the correction for the cell's size, mostly for the ions' polarisation beyond it. The motion and its forces are only those within the cell. By the forces that set off that motion, the phonons' mean energy is 62 meV, and so the Huang–Rhys factor is 21. That makes the band 0.67 eV wide at half its height in the cold, and 0.73 eV at 300 K. The two states' parabolas cross 1.5 eV up, which is the classical barrier to capture without light. Any error in HSE06's gap passes into these energies. Stiff modes rule the phonons' mean energy, so the Huang–Rhys factor is a lower bound. The electron is taken from its band's edge, though by this method it first traps itself in this crystal, by perhaps 0.25 eV, which would lower the zero-phonon line by as much. In our tests of an earlier version of this method in GaN, emission peaks were 0.15 to 0.9 eV too low, or 4 to 26% of its gap.", "These further numbers aren't settled. States at a charge of +3 and 0 aren't counted, since this method can't put a further, loosely held hole on the same footing as the trapped first one.", "By this method a hole also traps itself in the perfect crystal, by 0.66 eV, so no more than the rest of its depth binds it to the defect. Whether a charge more positive than 0 is stable isn't known, since that turns on an energy that this method can't give.", "These numbers aren't settled, and are only for information. The charges that came out stable are +2, +1, −1 and −2. A bound isn't a run's energy, but that of the next charge with a weakly bound carrier added. Counted from the valence-band top, the runs put the level (+2/+1) at 0.88 eV and the level (+1/−1) at 1.26 eV.", "O₂ is taken as no richer than at 1000 K and 1 bar, and all else is at 0 K. With the Fermi level less than 2.75 eV below the conduction-band bottom its energy is below zero, so it would form until it had pushed the Fermi level back.", "HSE06 often makes so wide a gap too narrow, by a few tenths of an eV or, in the widest, by over 2 eV, so levels may lie further from one edge or both than is given, and one just inside the true gap may be missed. The edges' error also passes into the formation energies of charged states, and of those with a shallow or localised carrier.", "The chemical potentials rest on energies at 0 K in r²SCAN, by our DFT code, of the elements, the host and any competing phases, each relaxed within its symmetry and searched for lower magnetic states in small cells. Those phases were picked from lists of known and predicted crystals by earlier calculations and learned potentials' estimates, so one may have been missed. Unmeasured cells that seem to be only the host with a little of the guest weren't counted.", "Between the charges +2 and +1 this Li's Bader charge changes by only 0.01 e, so the carriers that make that difference probably lie mostly on the host's atoms.", "Between the charges +1 and −2 this Li's Bader charge changes by only 0.01 e, so the carriers that make that difference probably lie mostly on the host's atoms."], "on HSE06": ["Our DFT code then relaxed the perfect cell and eleven of the defect's structures in HSE06, on the same lattice. The perfect cell's atoms moved by up to 0.01 Å, which gained 0.02 eV, and the defect's structures were given the same moves beforehand. The valence-band top and the gap of 6.28 eV are HSE06's by our DFT code for the crystal's own cell, whose atoms were relaxed likewise, but on a k-mesh and with its symmetry kept. That widened the gap by 0.03 eV.", "At each structure's end our DFT code searched for a lower electronic state, with the net spin free. The atoms were held in that search, so it can miss a state that is lower only once they have moved. At a charge of 0 the state that counts is that search's, with two unpaired electrons, and lies 1.22 eV below the state with no net spin from which the search began, which is part of its gain on relaxing.", "At a charge of +4 the defect was also relaxed from the structure and spin that it has in DD-RSH-CAM, which gave the state that counts, whose gain on relaxing is from there. At a charge of +3 the defect was also relaxed from the structure and spin that it has in DD-RSH-CAM, which gave the state that counts, whose gain on relaxing is from there. At a charge of +2 the defect was also relaxed from the structure and spin that it has in DD-RSH-CAM, which gave no clearly lower state that it holds tightly.", "With r²SCAN, VASP also relaxed the states that are stable or nearly so in a larger supercell, of 160 atoms whose images lie 12.0 Å apart, and corrected them likewise. That changed their energies by +0.03 eV at +2, +0.01 eV at +1, −0.02 eV at −1 and −0.02 eV at −2. HSE06 wasn't run in that cell, and its energies at those charges are given the same changes. Any other charge takes the change of the nearest one that was repeated without a trapped carrier. Where its own hole is spread and not trapped, that state takes the change of the one without it.", "As the Fermi level rises through the gap, the defect's charge goes from +3 to +1, then −2. (+3/+1) lies 0.66 eV above the valence-band top and 5.63 eV below the conduction-band bottom. It takes more than one electron at once, but there the charge +2 lies 0.09 eV higher, so near that a negative U isn't shown. (+1/−2) lies 1.62 eV above the valence-band top and 4.66 eV below the conduction-band bottom. It takes more than one electron at once (negative U), and there the charge 0 lies 0.54 eV higher and −1 lies 0.09 eV higher.", "Counting from the valence-band top, the study from r²SCAN's energies, in HSE06's gap of 6.25 eV on r²SCAN's structure, has (+2/+1) at 0.88 eV; (+1/−1) unsettled at 1.26 eV; (−1/−2) at 2.15 eV. That study's energy at a charge of −1 isn't plain r²SCAN's, whose self-interaction tends to spread a carrier. The trapped hole's energy is taken from its orbital, as calculated in the same structure without that carrier. Not all of that study's levels are settled.", "At a charge of −2, it has 4 O at 1.92 Å, where Al had 4 O at 1.77 Å. At a charge of +1, with one unpaired electron and 90% of the atoms' spin on two O, it has 4 O at 1.75 to 2.02 Å, where Al had 4 O at 1.77 Å, and lies 0.7 Å off the site, and one O atom has moved 1.2 Å off its site, and two O have formed a bond of 1.30 Å. At a charge of +3, with one unpaired electron and 73% of the atoms' spin on one O, it has 4 O at 1.77 to 2.12 Å, where Al had 4 O at 1.77 Å (of which 1 O is now 2.21 Å away), and lies 1.5 Å off the site, and one O atom has moved 1.7 Å off its site, and two O have formed a bond of 1.41 Å.", "At a charge of +4 it can rearrange, but the best such structure that was found misses being stable by 0.28 eV where it comes nearest: it has 4 O at 1.81 to 1.95 Å, where Al had 4 O at 1.77 Å (of which 2 O are now 2.25 to 3.10 Å away), and lies 1.8 Å off the site, and one O atom has moved 1.7 Å towards the defect's site, and two O have formed a bond of 1.39 Å.", "The defect's own relaxation in HSE06 gained 0.04 eV at +4, 0.04 eV at +3, 0.23 eV at +2, 0.11 eV at +1, 1.25 eV at 0, 0.01 eV at −1 and 0.01 eV at −2. With self-interaction taken out, the study in r²SCAN traps a hole 2.15 eV from the valence-band top, at a charge of −1. Methods can differ by half an eV or more on such a carrier, even on one structure.", "The following capture's numbers are only for information, and aren't settled, since one of its two states isn't counted as stable. At a charge of −1 the defect can capture an electron from the conduction-band bottom, which frees 4.75 eV. Of that relaxation, 0.44 eV is the correction for the cell's size, mostly for the ions' polarisation beyond it. The motion and its forces are only those within the cell. By the forces that set off that motion, the phonons' mean energy is 62 meV, and so the Huang–Rhys factor is 24. That makes the band 0.71 eV wide at half its height in the cold, and 0.77 eV at 300 K. The two states' parabolas cross 1.9 eV up, which is the classical barrier to capture without light. Any error in HSE06's gap passes into these energies. This capture is at the level (−1/−2), 1.54 eV above the valence-band top and 4.75 eV below the conduction-band bottom. That isn't among the levels above, since the state at a charge of −1 misses being stable by 0.09 eV where it comes nearest. In that state, with one unpaired electron and 77% of the atoms' spin on one O, it has 4 O at 1.84 to 2.10 Å, where Al had 4 O at 1.77 Å.", "HSE06 often makes so wide a gap too narrow, by a few tenths of an eV or, in the widest, by over 2 eV, so levels may lie further from one edge or both than is given, and one just inside the true gap may be missed.", "The search can miss holes that are trapped on separate anions, and the hybrid was given a further start for them only where its notes say so, on one choice of atoms. So a state with several holes may lie lower than any here, by some tenths of an eV or more, which would move or add levels on the valence band's side.", "At a charge of +3, some of the holes are in a bond between the host's own O atoms. In HSE06 the lowest such bond that we found in the perfect crystal, calculated likewise, has its own level (+2/0) 0.34 eV above the valence-band top. To move two of the defect's holes into one far away would cost 0.58 eV at +3 (by that bond's energy in the first supercell). The perfect crystal wasn't tried with several such bonds, which may attract each other, so a level at which a second one forms may still be the host's."], "on DD-RSH-CAM": ["Our DFT code then relaxed the perfect cell and eleven of the defect's structures in DD-RSH-CAM, on the same lattice. The perfect cell's atoms moved by up to 0.02 Å, which gained 0.08 eV, and the defect's structures were given the same moves beforehand. The valence-band top and the gap of 8.08 eV are DD-RSH-CAM's by our DFT code for the crystal's own cell, whose atoms were relaxed likewise, but on a k-mesh and with its symmetry kept. That widened the gap by 0.01 eV. DD-RSH-CAM's share of exact exchange falls from 100% at short range to 29% at long range, which is the inverse of the crystal's electronic permittivity, and is half way between at 0.3 Å.", "At a charge of +4, some of the holes are in a bond between the host's own O atoms. In DD-RSH-CAM the lowest such bond that we found in the perfect crystal, calculated likewise, has its own level (+2/0) 1.56 eV above the valence-band top. The defect's state in DD-RSH-CAM lies 0.53 eV higher than it would with such holes in such bonds far away (by that bond's energy in the first supercell), so they are taken as the host's, and that method counts no charge from +4 up. Whether a charge more positive than +3 is stable isn't known.", "At each structure's end our DFT code searched for a lower electronic state, with the net spin free. The atoms were held in that search, so it can miss a state that is lower only once they have moved. For the states that count it found none more than 0.03 eV lower.", "At a charge of +4 the defect was also relaxed from the structure and spin that it has in HSE06, which gave no clearly lower state that it holds tightly. At a charge of +3 the defect was also relaxed from the structure and spin that it has in HSE06, which gave no clearly lower state that it holds tightly. At a charge of +2 the defect was also relaxed from the structure and spin that it has in HSE06, which gave no clearly lower state that it holds tightly.", "With r²SCAN, VASP also relaxed the states that are stable or nearly so in a larger supercell, of 160 atoms whose images lie 12.0 Å apart, and corrected them likewise. That changed their energies by +0.03 eV at +2, +0.01 eV at +1, −0.02 eV at −1 and −0.02 eV at −2. DD-RSH-CAM wasn't run in that cell, and its energies at those charges are given the same changes. Any other charge takes the change of the nearest one that was repeated without a trapped carrier. Where its own hole is spread and not trapped, that state takes the change of the one without it.", "As the Fermi level rises through the gap, the defect's charge seems to go from +4 to +3, then +2, then +1, then −1, then −2. (+4/+3) isn't settled, and came out 0.83 eV above the valence-band top and 7.25 eV below the conduction-band bottom. (+3/+2) lies 1.82 eV above the valence-band top and 6.26 eV below the conduction-band bottom. (+2/+1) lies 1.92 eV above the valence-band top and 6.16 eV below the conduction-band bottom. (+1/−1) lies 2.82 eV above the valence-band top and 5.26 eV below the conduction-band bottom. It takes more than one electron at once (negative U), and there the charge 0 lies 0.73 eV higher. (−1/−2) lies 3.01 eV above the valence-band top and 5.07 eV below the conduction-band bottom.", "Counting from the valence-band top, the study from r²SCAN's energies, in HSE06's gap of 6.3 eV, has (+2/+1) at 0.88 eV; (+1/−1) unsettled at 1.26 eV; (−1/−2) at 2.15 eV. That puts (+2/+1) 5.37 eV and (−1/−2) 4.11 eV below HSE06's conduction-band bottom. That study's energy at a charge of −1 isn't plain r²SCAN's, whose self-interaction tends to spread a carrier. The trapped hole's energy is taken from its orbital, as calculated in the same structure without that carrier. Not all of that study's levels are settled.", "At a charge of −2, it has 4 O at 1.95 Å, where Al had 4 O at 1.76 Å. At a charge of −1, with one unpaired electron and 85% of the atoms' spin on one O, it has 4 O at 1.85 to 2.13 Å, where Al had 4 O at 1.76 Å. At a charge of +1, with one unpaired electron and 94% of the atoms' spin on two O, it has 4 O at 1.75 to 2.05 Å, where Al had 4 O at 1.76 Å, and lies 0.8 Å off the site, and one O atom has moved 1.3 Å off its site, and two O have formed a bond of 1.29 Å. At a charge of +2, with two unpaired electrons and 75% of the atoms' spin on two O, it has 4 O at 1.74 to 2.03 Å, where Al had 4 O at 1.76 Å (of which 1 O is now 2.31 Å away), and lies 1.2 Å off the site, and one O atom has moved 1.5 Å towards the defect's site, and two O have formed a bond of 1.29 Å. At a charge of +3, with one unpaired electron and 83% of the atoms' spin on one O, it has 4 O at 1.77 to 2.13 Å, where Al had 4 O at 1.76 Å (of which 1 O is now 2.22 Å away), and lies 1.5 Å off the site, and one O atom has moved 1.7 Å off its site, and two O have formed a bond of 1.40 Å.", "At a charge of 0 it can rearrange, but the best such structure that was found misses being stable by 0.73 eV where it comes nearest: it has 4 O at 1.73 to 1.80 Å, where Al had 4 O at 1.76 Å, and lies 0.4 Å off the site, and two O have formed a bond of 1.49 Å.", "The defect's own relaxation in DD-RSH-CAM gained 2.57 eV at +4, 0.53 eV at +3, 0.63 eV at +2, 0.21 eV at +1, 2.49 eV at 0, 0.04 eV at −1 and 0.04 eV at −2. With self-interaction taken out, the study in r²SCAN traps a hole 2.15 eV from the valence-band top, at a charge of −1. Methods can differ by half an eV or more on such a carrier, even on one structure.", "At a charge of −1 the defect can capture an electron from the conduction-band bottom, which frees 5.07 eV. The atoms then move, by 2.5 amu^½ Å in mass-weighted distance, and give 1.55 eV to phonons, so the emission peaks at 3.52 eV. Of that relaxation, 0.42 eV is the correction for the cell's size, mostly for the ions' polarisation beyond it. The motion and its forces are only those within the cell. By the forces that set off that motion, the phonons' mean energy is 63 meV, and so the Huang–Rhys factor is 25. That makes the band 0.73 eV wide at half its height in the cold, and 0.80 eV at 300 K. The two states' parabolas cross 2.0 eV up, which is the classical barrier to capture without light. Any error in DD-RSH-CAM's gap passes into these energies. Stiff modes rule the phonons' mean energy, so the Huang–Rhys factor is a lower bound. This hybrid's light, as it's calculated here, wasn't checked against measurement.", "The charge +2 is stable by only 0.05 eV, which is within this method's error, so it may not be stable at all. In our tests on oxides of Zn, Cd or main-group metals, DD-RSH-CAM's gap was usually wider than the measured one, in nine of them by 0.7 eV on average. So this gap may be too wide, and levels may lie nearer one edge or both than is given.", "The search can miss holes that are trapped on separate anions, and the hybrid was given a further start for them only where its notes say so, on one choice of atoms. So a state with several holes may lie lower than any here, by some tenths of an eV or more, which would move or add levels on the valence band's side.", "At a charge of +3, some of the holes are in a bond between the host's own O atoms. In DD-RSH-CAM the lowest such bond that we found in the perfect crystal, calculated likewise, has its own level (+2/0) 1.56 eV above the valence-band top. To move two of the defect's holes into one far away would cost 0.56 eV at +3 (by that bond's energy in the first supercell). The perfect crystal wasn't tried with several such bonds, which may attract each other, so a level at which a second one forms may still be the host's."]}, "run_times": ["HSE06 single point, with a search for lower states, in our DFT code, 2 runs (80 atoms): 300 to 690 s each on 8 vCPUs (Intel Xeon).", "HSE06 relaxation, with a search for lower states, in our DFT code, 12 runs (80 atoms): 240 to 7,148 s each on 8 vCPUs (AMD EPYC, Intel Xeon).", "HSE06 band edges of the host in our DFT code (80 atoms): 66 s on 16 vCPUs (AMD EPYC).", "HSE06 relaxation of the host's own cell in our DFT code (80 atoms): 94 s on 8 vCPUs (AMD EPYC).", "HSE06 band edges of the host in our DFT code (80 atoms): 434 s on 8 vCPUs (Intel Xeon).", "DD-RSH-CAM single point, with a search for lower states, in our DFT code, 2 runs (80 atoms): 235 to 565 s each on 8 vCPUs (Intel Xeon).", "DD-RSH-CAM relaxation, with a search for lower states, in our DFT code, 12 runs (80 atoms): 356 to 7,998 s each on 8 vCPUs (AMD EPYC, Intel Xeon).", "DD-RSH-CAM band edges of the host in our DFT code (80 atoms): 80 s on 16 vCPUs (AMD EPYC).", "DD-RSH-CAM relaxation of the host's own cell in our DFT code (80 atoms): 570 s on 8 vCPUs (Intel Xeon).", "DD-RSH-CAM band edges of the host in our DFT code (80 atoms): 540 s on 8 vCPUs (Intel Xeon).", "HSE06 single point of a reference in our DFT code, 2 runs (1 atoms): 10 to 11 s each on 8 vCPUs (AMD EPYC).", "r²SCAN single point, with a search for lower states, in our DFT code, 5 runs (80 atoms): 36 to 142 s each on 8 vCPUs (AMD EPYC, Intel Xeon).", "r²SCAN single point of a reference in our DFT code, 2 runs (1 atoms): 3 s each on 8 vCPUs (AMD EPYC)."]}